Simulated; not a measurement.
{"material": "amorphous Zn₇₅Hf₂₅ oxide", "nominal_atomic_percent": {"Hf": 11.11, "O": 55.56, "Zn": 33.33}, "how_its_cells_were_made": "The learned potential PET-MAD-S 1.6 cooled 6 melts of about 99 atoms (starting temperature 3400 to 4300 K) at 75 to 95 K/ps, with its pressure corrected to DFT's, to 45% of their starting temperature, and then to 300 K in a few ps. VASP, in r²SCAN+rVV10 without spin, then relaxed each glass's atoms and volume at 0 K. Springs kept the hot anions from pairing. So fast a quench leaves more disorder than a real glass has, and the composition may really crystallise or unmix.", "cell": "Number 5 of 6. One cell's values scatter about the glass's.", "atoms_in_the_cell": {"Hf": 11, "O": 55, "Zn": 33}, "structure": {"method": "A learned potential's quench, last relaxed in r²SCAN+rVV10 by our DFT code.", "cubic_cell_side_angstrom": 10.584, "positions_angstrom": {"Hf": [[4.46, 6.54, 4.9], [8.68, 0.9, 5.72], [10.56, 6.15, 4.02], [5.87, 2.05, 4.68], [4.96, 9.17, 0.64], [3.66, 3.62, 7.55], [6.71, 1.75, 0.93], [7.5, 7.15, 2.74], [0.55, 3.81, 6.24], [0.7, 3.63, 9.53], [6.28, 5.42, 10.07]], "O": [[9.94, 5.3, 10.0], [9.09, 0.22, 3.87], [3.3, 7.21, 8.5], [0.71, 5.93, 2.2], [3.31, 9.88, 9.94], [7.22, 3.34, 10.24], [1.56, 10.29, 4.26], [4.9, 5.11, 0.97], [4.74, 4.59, 8.91], [5.32, 3.41, 6.18], [10.49, 3.19, 0.91], [5.89, 6.74, 6.35], [4.64, 2.18, 0.61], [4.16, 0.93, 4.69], [8.92, 9.28, 9.53], [6.0, 9.21, 7.63], [7.53, 5.87, 1.06], [10.55, 1.84, 5.93], [2.97, 5.69, 3.71], [8.81, 7.41, 7.56], [5.79, 6.16, 3.44], [7.64, 3.34, 2.21], [6.02, 0.11, 10.29], [0.04, 3.93, 4.19], [7.81, 1.34, 7.81], [3.55, 5.38, 6.29], [2.53, 2.65, 9.23], [7.82, 2.72, 5.15], [6.73, 0.29, 5.43], [6.46, 8.76, 1.93], [3.85, 10.24, 1.98], [8.51, 0.8, 0.69], [6.03, 7.43, 9.78], [3.45, 7.72, 0.96], [9.25, 7.93, 1.96], [4.19, 8.49, 4.95], [2.09, 4.8, 0.18], [6.3, 1.1, 2.79], [4.49, 1.61, 7.89], [0.91, 7.88, 10.2], [0.43, 10.18, 1.43], [2.41, 2.89, 5.87], [10.49, 8.09, 4.54], [2.07, 10.53, 7.21], [9.7, 10.0, 6.7], [10.57, 1.6, 9.32], [9.83, 3.77, 7.83], [2.17, 2.58, 2.9], [1.14, 8.08, 7.31], [8.63, 5.79, 3.83], [4.83, 3.25, 3.39], [1.7, 4.52, 7.9], [7.36, 5.04, 8.27], [0.49, 5.78, 5.92], [7.5, 8.39, 4.46]], "Zn": [[3.43, 9.86, 3.83], [1.25, 4.08, 2.05], [10.46, 1.32, 0.95], [8.72, 3.71, 3.77], [9.09, 9.46, 0.86], [6.3, 4.93, 6.69], [3.42, 0.92, 6.39], [3.75, 3.79, 10.58], [10.34, 6.75, 0.72], [3.17, 3.81, 4.25], [1.28, 1.61, 4.33], [2.04, 6.39, 7.11], [10.33, 8.33, 8.58], [7.46, 8.37, 8.66], [3.85, 1.64, 2.34], [7.94, 3.15, 8.37], [2.55, 9.02, 8.37], [8.75, 4.23, 0.78], [9.23, 5.69, 8.2], [6.03, 9.02, 5.68], [2.44, 6.61, 10.11], [1.96, 9.24, 0.71], [6.05, 0.48, 8.21], [8.94, 8.23, 5.82], [0.47, 0.84, 7.63], [3.55, 6.14, 1.97], [6.03, 4.46, 2.46], [3.69, 1.15, 9.69], [8.83, 0.61, 9.28], [0.98, 9.31, 5.85], [10.52, 9.6, 3.25], [5.06, 7.46, 7.98], [7.3, 10.1, 3.34]]}}, "density": {"method": "The volume that VASP's r²SCAN+rVV10 gave after the learned potential's quench.", "known_error": "It was 4% from the measured density (root mean square) in 45 oxide glasses and dense films.", "g_per_cm3": 7.0}, "thermal_conductivity": {"method": "Calculated by the harmonic theory of Allen and Feldman, in r²SCAN+rVV10 without spin, by our plane-wave PAW DFT code. That relaxed the cell's atoms again at its volume, to 0.003 eV/Å, and found its force constants by perturbation theory, at 500 eV and Γ. They were interpolated to 4×4×4 wavevectors, with the long-ranged forces of the Born charges. A mode's diffusivity sums its couplings to the others by the heat flux, and we gave that sum's delta function a Gaussian's standard deviation of 0.96 meV, which is four spacings of the lower half of the modes. The modes have Bose–Einstein statistics, and the structure is frozen at every temperature. Anharmonicity, the long free paths of sound waves, any electrons' heat and a film's interfaces are left out.", "known_error": "It usually reads low, and it failed its check on films. For about 55 bulk oxide glasses at room temperature, it gave a median 0.8 of the measured value, and 0.65 to 1.1 for eight in ten. About a quarter of those were measured as diffusivities, which we multiplied by our own heat capacities. For 19 oxide and nitride films the median was 0.8 too, but that range was 0.5 to 1.6, and it predicted the changes between one laboratory's films no better than assuming none. In–Zn and In–Ga–Zn oxides read 0.45 to 0.75, and no oxide of Hf or Zr could be checked. Other temperatures are nearly unchecked, and the cold values can be much lower still, as Si₃N₄'s was at 100 K.", "at_300_k_w_per_m_k": 0.807, "along_x_y_and_z_at_300_k_w_per_m_k": [0.791, 0.852, 0.778], "by_temperature_w_per_m_k": {"100 K": 0.446, "150 K": 0.589, "200 K": 0.69, "250 K": 0.759, "300 K": 0.807, "400 K": 0.865, "500 K": 0.896, "600 K": 0.915}}, "dielectric_response": {"method": "Perturbation theory in r²SCAN+rVV10 by our DFT code, on a shifted 2×2×2 mesh, with the ions' part from the harmonic modes at Γ. One soft mode can dominate that part in a cell.", "known_error": "These weren't themselves checked against measurements. In 356 oxide cells both constants were a median 2% above those of a method in VASP, whose static constant erred by about 25% against measured oxides. That one was 1.6 to 1.8 times too high for five of nine films with much La or Zr, and only 0.4 to 0.6 of the four highest measured constants, those of Nb₂O₅, SrTa₂O₆, LaLuO₃ and a bismuth borate.", "electronic_dielectric_constant": 4.22, "static_dielectric_constant": 21.2, "mean_born_charges_e": {"Hf": 4.93, "O": -2.27, "Zn": 2.13}}, "run_times": ["r²SCAN+rVV10 relaxation, perturbation theory with a field and Allen–Feldman sums in our DFT code (99 atoms): 721 s on 16 vCPUs (AMD EPYC)."]}